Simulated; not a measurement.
{"formula": "CsK2PtO2", "space_group": "Pnnm", "property": "a calculation that gave no result", "of": {"calculation": "magnetocrystalline anisotropy", "settings": {"functional": "r2SCAN", "self-consistent": true}}, "method": {"name": "magnetocrystalline anisotropy, for the crystal as relaxed in r²SCAN+rVV10", "program": "dft"}, "notes": ["The remaining notes are on the crystal's structure and ground state.", "Without a U, the gap in r²SCAN+rVV10 of a compound with moments on an open d shell can be several times too narrow.", "The magnetic orders were compared without spin–orbit coupling, which is strong on Pt, and can change which is lowest.", "r²SCAN+rVV10 can choose the wrong magnetic order, or give one to a crystal that really has none."], "caution": "The crystal's structure or ground state is in some doubt; see the notes after the results.", "structure": {"cell": {"a": 6, "b": 10.137, "c": 4.652}, "sites": [["Cs", "2a", 0, 0, 0], ["K", "4g", 0.4215, 0.2264, 0], ["Pt", "2c", 0, 0.5, 0], ["O", "4g", 0.2264, 0.636, 0]], "relaxed_in": "r²SCAN+rVV10", "starting_structure": "a calculated one from the Open Quantum Materials Database"}, "ground_state": {"method": "r²SCAN+rVV10", "program": "dft", "energy_above_hull_meV_per_atom": 2, "magnetic_order": "ferromagnetic", "kind_of_order_is_decided_in_this_method": false}, "notes_on_the_results": {"notes": ["The anisotropy is not settled, since with spin–orbit coupling the moments end in another state. The finest k-mesh has 64 points, with a smearing of 0.05 eV.", "The remaining notes are on the crystal's structure and ground state.", "The magnetic order is undecided, since the lowest states are too close to rank with confidence."]}, "run_times": {"this_calculation": ["r²SCAN single point with force-theorem magnetic anisotropy, stopped by an error (12 atoms, 64 k-points, spin-polarised): 26 s on 16 vCPUs (Intel Xeon).", "r²SCAN single point (12 atoms, 64 k-points, spin-polarised): 65 s on 4 vCPUs (Intel Xeon).", "pymatgen, Ewald sums of magnetic dipoles: 1 s on 4 vCPUs (Intel Xeon).", "r²SCAN+SOC single point, 4 runs (12 atoms, 64 k-points): 71 s to 3.0 min each on 16 vCPUs (Intel Xeon), summing to 7.1 min.", "Together these used 2.1 vCPU-hours."]}}